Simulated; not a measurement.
{"formula": "InGa3Sn3", "space_group": "R-3", "property": "plasma frequency and Fermi velocity", "method": {"name": "r²SCAN", "program": "The DFT code and BoltzTraP2 26.3.1", "known_error": "In our tests on 28 metals, its plasma frequencies missed the measured ones by 13% in the median and were mostly too high, most of all in the magnets Fe and FeSn, at 1.7 and 2.6 times the measured."}, "notes": ["The sums over the Fermi surface are at 300 K, without spin–orbit coupling. The plasma frequency is Drude's, unscreened. All electrons are taken to have one mean free path λ, which isn't calculated. Correlations that make electrons heavier are left out.", "The remaining notes are on the crystal's structure and ground state.", "r²SCAN puts grey tin, the reference for Sn, about 0.1 eV per atom too far below white tin, the metal (against the real difference in Mehl et al., arXiv:2010.07168). So a metal's formation energy can be about 0.1 eV too high for each Sn atom, as our fit to measured intermetallics also finds, with a wide scatter. That changes its energy above the hull only where elemental Sn is a competing phase."], "caution": "Some of these results are doubtful; see the notes after them.", "structure": {"cell": {"a": 6.276, "c": 29.594}, "sites": [["In", "6c", 0, 0, 0.1678], ["Ga", "18f", 0.0057, 0.2483, 0.5544], ["Sn", "18f", 0.0043, 0.4152, 0.3782]], "relaxed_in": "r²SCAN", "starting_structure": "a calculated one from the Alexandria database"}, "values": {"plasma_frequency_eV": 5.61, "rms_fermi_velocity_1e5_m_per_s": 8.19, "resistivity_times_mean_free_path_1e-16_ohm_m2": 14.0, "lowest_plasma_frequency_eV": 5.41, "highest_plasma_frequency_eV": 5.7, "resistivity_times_mean_free_path_along_best_axis_1e-16_ohm_m2": 13.6, "resistivity_times_mean_free_path_along_worst_axis_1e-16_ohm_m2": 14.7}, "ground_state": {"method": "r²SCAN", "program": "dft", "energy_above_hull_meV_per_atom": 136, "magnetic_order": "none"}, "notes_on_the_results": {"notes": ["The plasma frequency is 5.70 eV in the ab plane and 5.41 along c, with a root mean square of 5.61. On their own k-mesh, these sums have 0.43 states per eV and atom at the Fermi level.", "The resistivity times λ is 13.6 × 10⁻¹⁶ Ω m² in the ab plane and 14.7 along c, with a harmonic mean of 14.0.", "A check of the slopes at some points suggests that the interpolation makes the plasma frequency about 4% too low."]}, "run_times": {"this_property": ["r²SCAN single point with band energies, 25 runs (14 atoms, 196 k-points): from 18 s (bands at 46 k-points) to 3.3 min (bands at 1,808 k-points) on 16 vCPUs (Intel Xeon), summing to 43 min.", "BoltzTraP2, band interpolation and Boltzmann transport, 5 runs (14 atoms): from 5 s (6 bands, 46 irreducible k-points) to 31 s (8 bands, 2,256 irreducible k-points) on 4 vCPUs, summing to 65 s.", "BoltzTraP2, band interpolation and Boltzmann transport, 2 runs (14 atoms, 8 bands): 3.1 min (7,108 irreducible k-points) and 18 min (16,270 irreducible k-points) on 32 vCPUs.", "Together these used 23 vCPU-hours."]}}